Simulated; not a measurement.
{"formula": "AuSb2F12", "space_group": "P-1", "property": "surface energy and band edges", "of": {"face": "(1 0 0)", "termination": "F, with 2 F at 1.41 Å beneath it as cut"}, "method": {"name": "r²SCAN+rVV10 on a slab, with HSE06 for the band edges that are marked so", "program": "dft", "known_error": "Magnets with a gap are untested, and on ten faces of other crystals ionisation energies were on average 0.8 eV too low in r²SCAN and 0.4 eV off in HSE06, and up to 1.7 and 1.1 too low."}, "notes": ["The slab was started in the crystal's magnetic order, and no other was tried at the face.", "Layers, chains or molecules can stay where the learned potential left them, with forces under the limit, so the outer atoms' moves are unsure.", "The moments are sizes, for each element's outermost atoms, however deep those lie. Each is within a sphere whose radius is about 0.4 of its atom's shortest bond, so a change in that bond at the face changes the value by that alone.", "The cut isn't flat, but goes round some atoms.", "The cut breaks only long contacts, 4.6 Au–F (2.63 Å) per nm², for the two new faces together.", "The slab's atoms weren't shaken in DFT, so any distortion that orders the orbitals at the face may have been missed. In our tests with a U on six faces whose ions have a choice of orbitals, shaking lowered two surface energies, by 12 and 23%.", "The slab is bare and stoichiometric. A learned potential (PET-OMat) chose its cut and starting positions, from which r²SCAN+rVV10 relaxed it, with its middle held. A reconstruction may have been missed.", "The remaining notes are on the crystal's structure and ground state.", "Without a U, the gap in r²SCAN+rVV10 of a compound with moments on an open d shell can be several times too narrow.", "With spin–orbit coupling a gap in r²SCAN+rVV10 is usually too narrow, so it needn't be nearer the real one than the gap without.", "r²SCAN+rVV10 can choose the wrong magnetic order, or give one to a crystal that really has none."], "caution": "The crystal's structure or ground state is in some doubt; see the notes after the results.", "structure": {"cell": {"a": 5.035, "b": 5.234, "c": 8.485, "alpha": 78.66, "beta": 90.27, "gamma": 72.53}, "sites": [["Au", "1a", 0, 0, 0], ["Sb", "2i", 0.2452, 0.5387, 0.7251], ["F", "2i", 0.1247, 0.2431, 0.2741], ["F", "2i", 0.1559, 0.2852, 0.6258], ["F", "2i", 0.1864, 0.3148, 0.9331], ["F", "2i", 0.3222, 0.7634, 0.8718], ["F", "2i", 0.3296, 0.7577, 0.5455], ["F", "2i", 0.379, 0.6736, 0.225]], "relaxed_in": "r²SCAN+rVV10", "starting_structure": "a guess, made by putting other elements into another crystal's structure, and relaxing or resizing it with learned potentials", "slab": {"atoms": 150, "thickness_A": 24.0, "surface_cell": {"a": 9.05, "b": 10.47, "gamma": 66.8}}}, "values": {"surface_energy_J_per_m2": 0.18, "ionisation_energy_eV": 9.44, "electron_affinity_eV": 7.82, "ionisation_energy_hse06_eV": 10.48, "electron_affinity_hse06_eV": 7.26, "gap_at_face_eV": 1.61, "tensile_surface_stress_averaged_over_directions_N_per_m": 0.1, "outer_atoms_move_out_from_slab_middle_A": {"F": 0.01}, "moment_within_spheres_of_topmost_atoms_μB": {"Au": 0.61}, "their_moment_within_spheres_in_the_crystal_μB": {"Au": 0.62}}, "ground_state": {"method": "r²SCAN+rVV10", "program": "dft", "energy_above_hull_meV_per_atom": 0, "magnetic_order": "antiferromagnetic"}, "notes_on_the_results": {"notes": ["The values leave out spin–orbit coupling, which takes the crystal's gap from 1.61 to 1.46 eV, and can move both band edges.", "The remaining notes are on the crystal's structure and ground state.", "The ground state's band edges weren't searched for again with spin–orbit coupling, so its gap with that may be too wide."]}, "run_times": {"this_property": ["The learned potential PET-OMat, first guess at the structure, which DFT may not use (30 atoms): 11 s on 4 vCPUs (Intel Xeon).", "The learned potential PET-OMat, screening and relaxations of candidate slabs, 4 runs: from 2.3 min (at most 96 atoms, 1 face) to 8.2 min (at most 96 atoms, 11 faces) on 16 vCPUs, summing to 20 min.", "r²SCAN+rVV10 relaxation in a fixed cell, 6 runs (spin-polarised, cell with vacuum): from 27 s (60 atoms, 6 k-points, 5 steps) to 3.9 min (150 atoms, 4 k-points, 4 steps) on 16 vCPUs, summing to 14 min.", "r²SCAN+rVV10 single point, 12 runs (spin-polarised): from 25 s (30 atoms, 36 k-points) to 3.5 min (150 atoms, 6 k-points, cell with vacuum) on 16 vCPUs, summing to 17 min.", "r²SCAN+rVV10 single point with band energies, 4 runs (spin-polarised): from 17 s (30 atoms, 24 k-points, bands at 1 k-point) to 10 min (150 atoms, 6 k-points, bands at 14 k-points, cell with vacuum) on 16 vCPUs, summing to 18 min.", "HSE06 single point with band energies (30 atoms, 24 k-points, bands at 4 k-points, spin-polarised): 47 s on 16 vCPUs (AMD EPYC).", "HSE06 single point, 3 runs (4 k-points, spin-polarised, cell with vacuum): from 3.2 min (60 atoms) to 18 min (90 atoms) on 16 vCPUs (Intel Xeon), summing to 29 min.", "Together these used 26 vCPU-hours.", "These runs were for 3 cuts of its faces together."]}}